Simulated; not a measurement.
{"formula": "Tl2BaNb2O7", "space_group": "C2/m", "property": "refractive index and optical absorption", "method": {"name": "r²SCAN+rVV10 by independent particles, moved to HSE06's gap, without excitons, local fields, phonons or spin–orbit coupling", "program": "dft", "known_error": "In our tests on 54 crystals with direct gaps over 1.2 eV, it missed the refractive index measured below the gap by 3% on average, while Abbe numbers were about a quarter too high, and absorption near the edge was often only half the measured."}, "notes": ["If p, d or f levels of Tl form a band edge, spin–orbit coupling mixes them, which can brighten a weak or forbidden transition, though not one that parity forbids, and can shrink the spread between polarisations.", "The onsets share the error of HSE06's gap. In our tests on 25 oxides of early transition metals to which it gave 2 to 4 eV, HSE06 missed the measured gap, mostly an edge of absorption, by 0.4 eV on average, and was usually too wide.", "Coordinates of k are in the reciprocal axes of the conventional cell.", "The remaining notes are on the crystal's structure and ground state.", "The gap in r²SCAN+rVV10 is typically 20 to 30% too narrow, by our tests."], "values": {"refractive_index_at_long_wavelengths": 2.32, "electronic_permittivity": 5.36, "refractive_index_at_589_nm": 2.41, "refractive_index_at_589_nm_by_polarisation": {"at 36° from a": 2.32, "along b": 2.39, "at 26° from c": 2.5}, "birefringence_at_long_wavelengths": 0.163, "birefringence_at_589_nm": 0.186, "abbe_number": 20, "onset_of_direct_absorption_at_1_per_μm_eV": 4.06, "onset_above_band_gap_eV": 1.45, "onset_of_direct_absorption_at_10_per_μm_eV": 4.4, "direct_absorption_at_589_nm_per_μm": 0, "efficiency_of_an_ideal_solar_cell_0.5_μm_thick_by_direct_absorption_percent": 0.1}, "structure": {"cell": {"a": 5.713, "b": 5.681, "c": 11.465, "beta": 100.59}, "sites": [["Tl", "4i", 0.187, 0, 0.3942], ["Ba", "2a", 0, 0, 0], ["Nb", "4i", 0.4118, 0, 0.8094], ["O", "2b", 0, 0.5, 0], ["O", "4i", 0.3826, 0, 0.6463], ["O", "8j", 0.1902, 0.2509, 0.8239]], "relaxed_in": "r²SCAN+rVV10", "starting_structure": "a calculated one from the Alexandria database"}, "ground_state": {"method": "r²SCAN+rVV10", "program": "dft", "energy_above_hull_meV_per_atom": 0, "magnetic_order": "none"}, "notes_on_the_results": {"notes": ["Every transition is moved up by 0.92 eV, which makes the least direct gap 3.45 eV, as in HSE06. The band gap in HSE06 is 2.60 eV, and without phonons nothing is absorbed between the two.", "The transition across r²SCAN+rVV10's least direct gap, at the zone-boundary point k = (0, 0, 0.5), is weak: its Kane energy 2|p|²/m is 0.02 eV, as a mean over polarisations. The first transition at that point whose mean Kane energy is 1 eV or more lies 1.17 eV higher.", "Direct absorption that is under 1 per μm, but can still matter in a thick piece, begins at the least direct gap of 3.45 eV.", "Some polarisation reaches 1 per μm at 4.00 eV, and at 4.22 eV all of them do, a spread of 0.22 eV. The first polarisation lies along b and the last at 32° from c, 90° apart.", "Up to 10 eV, the mean ε₂, smoothed by 0.1 eV, has a peak of 9.6 at 6.0 eV.", "Sunlight (AM1.5G) offers 5.0 mA/cm² above the band gap of 2.60 eV, of which a film 500 nm thick on a mirror, with no reflection at its front, absorbs 0.0 by direct transitions. With only the radiative loss of a perfect absorber with that gap, a film's efficiency would be 0.1%. With so indirect a gap a real film also absorbs with a phonon's help, as silicon does, and could be far more efficient."]}, "run_times": {"this_property": ["HSE06 single point with band energies (12 atoms, 64 k-points, bands at 2 k-points): 15 s on 16 vCPUs (Intel Xeon).", "r²SCAN+rVV10 single point with independent-particle optics (12 atoms, 98 k-points, 106 bands, k·p interpolation between the k-points): 1.9 min on 4 vCPUs (Intel Xeon).", "r²SCAN+rVV10 single point with independent-particle optics (12 atoms, 98 k-points, 1 k-point for the optics, 35 empty bands): 14 s on 4 vCPUs (AMD EPYC).", "Together these used 13 vCPU-minutes."]}}